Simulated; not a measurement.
{"material": "amorphous SiO₂/largely crystalline HfO₂ with an oxide layer of 75% Ce and 25% Al", "family": "dipole layers between amorphous silica and largely crystalline hafnia", "design": {"dopant": "Al", "codopant": "Ce", "share": 75}, "added_cations_1e14_per_cm2": {"Al": 1.81, "Ce": 5.44}, "method": "Learned potentials made this structure. NEP89 quenched the two films, and PET-MAD relaxed them, and then, with every mass set to 25 u, melted the middle of the stack at 5000 K, held it at 3200 K for 4.5 ps, cooled it to 1400 K in 9 ps and then to 100 K, and relaxed it. r²SCAN at 500 eV (PAW, Γ point, dipole correction) then relaxed it for up to 12 steps, towards 0.12 eV/Å. Atoms tagged 0 stayed where the potentials put them, and those tagged 2 moved as one body. The undoped stacks' and crystalline oxides' values were calculated beforehand in the DFT code, with the same PAW files. A threshold shift is the vacuum step of a blank, which is the same stack with a layer of HfO₂, less this stack's.", "check_against_measurements": "This method missed its check: for six elements, differences between mean shifts were 0.32 V off, where 0.25 was allowed and predicting no change gives 0.44. That supports a large change's direction, and not its size. The other quantities are unchecked. Measured with Al alone, in other stacks: +40 mV for each 10¹⁴/cm² (Suarez-Segovia et al., IEEE Electron Device Letters), and +0.12 V for 0.56 nm of its oxide (Zheng et al., IEEE Transactions on Electron Devices, 2022). No measured shift was compared for Ce.", "limits": "There is no silicon channel, gate metal or fixed charge, and the layer was put at the interface by hand. The potentials have no explicit long-range electrostatics. PET-MAD's energies favour large dipoles more than r²SCAN's do, so it probably exaggerates differences between layers. The slab's free faces can set its gap. The melt's height is fixed by an assumed volume for each oxide, which the added thickness mostly repeats.", "note": "This is one small glass. Its step scatters from glass to glass by 0.6 to 1.2 V, depending on the layer, so only the mean of many is a prediction. A state's shares are as the DFT code divides it among the atoms, and another division would give other shares.", "zero_of_the_shifts": "The blank only adds HfO₂ to HfO₂, which should shift nothing, yet its vacuum step lies 0.26 ± 0.05 V from that of the stack with no layer, for an unknown cause. So the zero of these shifts is unsure by about that much, and those from the blank were mostly more negative than the measured ones.", "threshold_shift_of_all_cells_V": {"mean": -0.369, "standard_error": 0.062, "cells": 121, "mean_from_the_stack_with_no_layer": -0.102}, "left_out_of_the_mean_because": "the gap was under 0.2 eV", "r2SCAN": {"vacuum_step_hafnia_less_silica_eV": 0.875, "slab_gap_eV": 0.035, "highest_filled_state_shares": {"O": 0.88, "Si": 0.0, "Hf": 0.05, "Ce": 0.07, "Al": 0.0}, "lowest_empty_state_shares": {"O": 0.03, "Si": 0.0, "Hf": 0.0, "Ce": 0.97, "Al": 0.0}, "threshold_shift_V": -2.52, "largest_force_left_eV_per_angstrom": 0.084, "dopants": {"Al": {"effective_coordination_number": 3.98, "oxygen_bond_angstrom": 1.768, "share_of_its_oxygens_on_Si": 0.5, "share_of_its_oxygens_on_Hf": 0.38}, "Ce": {"effective_coordination_number": 4.04, "oxygen_bond_angstrom": 2.135, "share_of_its_oxygens_on_Si": 0.35, "share_of_its_oxygens_on_Hf": 0.5}}, "Si_O_Si_bridges": 42, "oxygens_on_one_Si": 12, "O_O_bonds": 0}, "structure_from_the_learned_potentials": {"cell_angstrom": [10.5, 10.5, 29.0], "elements": "O O O O O O Si Si Si O O O Si O Si Si Si Si O O O O O Si O O O Si O O Si O O O Si O O O Si O O Si O O O O O Si Si O Si O O O O O Si O O Si O Si O Si Si Si O O Si O O O O Hf Hf O Hf Hf O O Hf O O O Hf O O O O O O O Hf O Hf O O O O O Hf Hf O O O Hf Hf Hf O Hf O Hf O O O Hf O Hf O O O O O Hf O O O O O Hf O O Hf O Hf O O O Hf O O Hf Hf O O Ce O Ce Al Ce O Ce O O O O O O Ce O Ce O Al O O O O", "tags": "11001100000011010001100001110101101101101100000100001011100001010101011112222112122221212122212121222122211211112112121221211112221211111111221211111111111111111111111", "positions_angstrom": [[2.355, 10.063, 11.699], [0.686, 4.933, 11.778], [2.245, 6.961, 5.831], [9.739, 0.756, 5.044], [10.021, 1.146, 9.47], [8.64, 9.577, 10.072], [4.377, 3.445, 6.612], [8.325, 4.834, 6.393], [2.793, 5.748, 6.759], [3.972, 4.904, 5.98], [1.731, 2.239, 8.682], [9.006, 8.667, 5.372], [7.94, 7.826, 13.897], [3.322, 3.853, 12.246], [6.05, 4.673, 8.62], [9.147, 0.49, 10.664], [5.438, 9.182, 6.448], [8.047, 7.608, 6.169], [8.058, 1.578, 6.815], [1.318, 1.978, 11.218], [3.656, 0.173, 9.458], [2.16, 9.079, 7.582], [0.265, 2.458, 6.621], [9.608, 6.411, 8.403], [4.755, 3.789, 8.172], [6.901, 3.841, 9.721], [3.641, 8.162, 10.121], [1.194, 0.636, 12.145], [3.973, 8.956, 5.773], [8.582, 4.142, 11.644], [6.451, 1.424, 6.693], [8.024, 1.623, 11.011], [2.928, 5.79, 10.659], [10.213, 9.863, 7.251], [9.879, 4.731, 10.865], [10.342, 3.687, 9.723], [1.187, 9.284, 5.174], [5.446, 6.078, 9.423], [2.558, 1.647, 14.67], [9.506, 5.06, 7.505], [9.382, 6.074, 9.979], [2.719, 9.542, 10.204], [5.422, 9.258, 8.092], [1.712, 4.614, 7.231], [3.032, 2.526, 6.498], [6.487, 8.022, 6.042], [5.645, 2.652, 5.981], [3.813, 6.611, 9.607], [9.346, 2.083, 5.955], [3.34, 6.514, 8.072], [2.411, 8.58, 6.046], [6.914, 4.845, 7.239], [7.124, 9.195, 14.263], [8.411, 7.38, 7.778], [1.144, 9.386, 9.69], [8.376, 6.176, 16.89], [0.613, 2.275, 9.81], [0.404, 7.352, 8.175], [8.251, 6.157, 5.456], [1.647, 2.975, 7.253], [6.047, 0.08, 5.889], [2.345, 5.107, 12.056], [5.942, 1.275, 8.226], [7.368, 3.123, 11.143], [10.173, 9.781, 5.63], [5.245, 0.047, 9.102], [8.738, 3.546, 5.471], [6.003, 10.033, 10.425], [0.667, 8.96, 8.195], [6.156, 2.964, 12.166], [10.126, 0.19, 11.947], [2.515, 5.268, 16.528], [2.035, 4.401, 20.204], [2.133, 4.551, 22.423], [9.13, 4.545, 22.43], [0.381, 0.41, 22.132], [0.387, 7.135, 23.525], [7.352, 8.705, 19.494], [5.696, 9.55, 20.335], [7.384, 5.66, 22.145], [5.426, 0.781, 17.922], [7.384, 0.411, 22.139], [5.636, 5.991, 23.956], [0.366, 3.132, 21.941], [3.883, 1.882, 23.525], [7.646, 6.668, 19.522], [2.131, 0.742, 23.942], [0.446, 6.64, 16.736], [5.63, 3.179, 23.909], [5.814, 7.969, 18.149], [2.142, 8.435, 23.888], [3.9, 8.384, 21.936], [0.378, 1.883, 23.524], [4.083, 1.772, 14.043], [3.891, 7.137, 23.524], [2.199, 9.533, 20.389], [9.137, 8.432, 23.902], [9.352, 4.438, 14.919], [2.137, 5.995, 23.948], [2.125, 3.181, 23.891], [5.637, 9.796, 22.42], [0.584, 8.51, 19.748], [9.133, 0.737, 23.949], [3.886, 0.411, 22.13], [5.641, 8.433, 23.899], [7.358, 2.886, 19.881], [2.131, 0.694, 17.953], [5.636, 4.546, 22.432], [2.151, 1.86, 19.763], [3.825, 3.141, 19.786], [7.441, 4.16, 18.315], [5.842, 5.821, 18.83], [5.628, 0.736, 23.947], [9.026, 1.741, 19.608], [8.831, 8.711, 17.649], [7.38, 1.883, 23.532], [3.906, 4.727, 18.508], [9.132, 9.796, 22.422], [3.775, 2.198, 17.859], [9.14, 5.989, 23.953], [3.891, 3.132, 21.943], [0.671, 9.736, 18.141], [3.888, 5.659, 22.14], [9.298, 0.279, 18.005], [5.586, 1.905, 19.669], [5.721, 4.31, 20.33], [3.767, 7.701, 15.285], [9.124, 3.18, 23.907], [7.379, 3.13, 21.946], [2.135, 9.801, 22.416], [9.222, 9.446, 20.161], [0.383, 5.657, 22.139], [3.984, 8.523, 19.763], [2.394, 7.5, 18.898], [0.335, 2.868, 19.676], [9.117, 4.22, 20.331], [3.842, 10.068, 18.32], [7.26, 0.091, 18.491], [1.844, 5.669, 18.424], [0.08, 6.615, 19.443], [0.381, 8.382, 21.939], [7.389, 7.137, 23.531], [9.092, 5.483, 18.688], [7.39, 8.381, 21.941], [5.61, 10.22, 16.164], [7.125, 8.206, 10.431], [8.644, 0.765, 16.135], [0.904, 5.253, 15.045], [9.45, 7.557, 16.471], [6.955, 0.786, 15.033], [5.363, 4.092, 14.495], [4.138, 3.832, 16.289], [5.637, 5.564, 16.734], [2.218, 5.913, 13.445], [0.249, 4.293, 18.221], [9.344, 7.753, 14.712], [2.184, 3.204, 15.052], [2.48, 0.751, 16.004], [7.414, 4.704, 15.572], [4.802, 6.792, 20.111], [5.446, 7.906, 15.898], [1.46, 1.027, 13.653], [4.679, 3.196, 13.111], [6.135, 2.237, 16.52], [0.344, 1.703, 17.93], [7.953, 7.701, 12.253], [6.984, 6.618, 14.458]]}, "structure_after_r2SCAN": {"cell_angstrom": [10.5, 10.5, 29.0], "elements": "O O O O O O Si Si Si O O O Si O Si Si Si Si O O O O O Si O O O Si O O Si O O O Si O O O Si O O Si O O O O O Si Si O Si O O O O O Si O O Si O Si O Si Si Si O O Si O O O O Hf Hf O Hf Hf O O Hf O O O Hf O O O O O O O Hf O Hf O O O O O Hf Hf O O O Hf Hf Hf O Hf O Hf O O O Hf O Hf O O O O O Hf O O O O O Hf O O Hf O Hf O O O Hf O O Hf Hf O O Ce O Ce Al Ce O Ce O O O O O O Ce O Ce O Al O O O O", "tags": "11001100000011010001100001110101101101101100000100001011100001010101011112222112122221212122212121222122211211112112121221211112221211111111221211111111111111111111111", "positions_angstrom": [[2.361, 10.124, 11.705], [0.665, 5.019, 11.804], [2.245, 6.961, 5.831], [9.739, 0.756, 5.044], [10.02, 1.222, 9.489], [8.638, 9.669, 10.063], [4.377, 3.445, 6.612], [8.325, 4.834, 6.393], [2.793, 5.748, 6.759], [3.972, 4.904, 5.98], [1.731, 2.239, 8.682], [9.006, 8.667, 5.372], [7.844, 8.343, 13.832], [3.324, 4.028, 12.217], [6.05, 4.673, 8.62], [9.166, 0.559, 10.693], [5.438, 9.182, 6.448], [8.047, 7.608, 6.169], [8.058, 1.578, 6.815], [1.36, 2.044, 11.216], [3.624, 0.19, 9.426], [2.16, 9.079, 7.582], [0.265, 2.458, 6.621], [9.608, 6.411, 8.403], [4.755, 3.789, 8.172], [6.918, 3.854, 9.71], [3.668, 8.203, 10.112], [1.236, 0.73, 12.18], [3.973, 8.956, 5.773], [8.59, 4.184, 11.637], [6.451, 1.424, 6.693], [8.02, 1.671, 11.045], [2.848, 5.864, 10.598], [10.213, 9.863, 7.251], [9.889, 4.78, 10.874], [10.392, 3.758, 9.729], [1.187, 9.284, 5.174], [5.43, 6.074, 9.417], [2.539, 1.971, 14.682], [9.506, 5.06, 7.505], [9.368, 6.106, 9.976], [2.707, 9.57, 10.221], [5.422, 9.258, 8.092], [1.712, 4.614, 7.231], [3.032, 2.526, 6.498], [6.487, 8.022, 6.042], [5.645, 2.652, 5.981], [3.804, 6.644, 9.598], [9.346, 2.083, 5.955], [3.34, 6.514, 8.072], [2.411, 8.58, 6.046], [6.914, 4.845, 7.239], [7.058, 9.756, 13.966], [8.411, 7.38, 7.778], [1.142, 9.389, 9.689], [8.337, 6.733, 16.764], [0.632, 2.329, 9.825], [0.404, 7.352, 8.175], [8.251, 6.157, 5.456], [1.647, 2.975, 7.253], [6.047, 0.08, 5.889], [2.317, 5.258, 12.05], [5.942, 1.275, 8.226], [7.374, 3.171, 11.154], [10.173, 9.781, 5.63], [5.209, 0.067, 9.086], [8.738, 3.546, 5.471], [5.976, 10.11, 10.418], [0.667, 8.96, 8.195], [6.162, 3.061, 12.183], [10.165, 0.276, 11.961], [2.473, 5.703, 16.433], [2.05, 4.983, 20.074], [2.149, 5.136, 22.287], [9.146, 5.13, 22.293], [0.398, 0.994, 21.995], [0.403, 7.719, 23.388], [7.38, 9.243, 19.382], [5.705, 10.102, 20.181], [7.4, 6.245, 22.008], [5.454, 1.292, 17.845], [7.4, 0.996, 22.002], [5.652, 6.576, 23.819], [0.382, 3.716, 21.804], [3.899, 2.466, 23.388], [7.654, 7.212, 19.396], [2.148, 1.326, 23.805], [0.393, 7.146, 16.578], [5.646, 3.764, 23.772], [5.798, 8.455, 18.022], [2.158, 9.019, 23.751], [3.916, 8.968, 21.8], [0.394, 2.468, 23.387], [4.088, 2.084, 14.091], [3.907, 7.721, 23.387], [2.201, 10.16, 20.196], [9.153, 9.016, 23.765], [9.292, 4.94, 14.797], [2.153, 6.579, 23.811], [2.141, 3.766, 23.754], [5.653, 10.381, 22.283], [0.587, 9.047, 19.638], [9.149, 1.321, 23.813], [3.902, 0.996, 21.993], [5.657, 9.018, 23.763], [7.37, 3.466, 19.761], [2.137, 1.143, 18.017], [5.652, 5.13, 22.296], [2.163, 2.436, 19.712], [3.852, 3.684, 19.679], [7.432, 4.726, 18.153], [5.85, 6.362, 18.675], [5.644, 1.321, 23.811], [9.019, 2.319, 19.464], [8.798, 9.243, 17.537], [7.397, 2.467, 23.395], [3.918, 5.244, 18.375], [9.148, 10.38, 22.286], [3.774, 2.69, 17.787], [9.156, 6.574, 23.817], [3.907, 3.717, 21.807], [0.633, 10.232, 18.01], [3.904, 6.243, 22.003], [9.304, 0.824, 17.885], [5.614, 2.462, 19.555], [5.739, 4.88, 20.191], [3.576, 8.276, 15.134], [9.14, 3.764, 23.771], [7.395, 3.714, 21.81], [2.151, 10.385, 22.28], [9.236, 10.006, 20.028], [0.399, 6.242, 22.002], [3.995, 9.065, 19.657], [2.398, 8.042, 18.793], [0.331, 3.424, 19.566], [9.122, 4.789, 20.183], [3.901, 10.546, 18.18], [7.283, 0.63, 18.38], [1.858, 6.197, 18.346], [0.098, 7.154, 19.309], [0.397, 8.967, 21.802], [7.405, 7.721, 23.394], [9.098, 6.048, 18.558], [7.406, 8.965, 21.805], [5.7, 10.698, 16.09], [7.108, 8.315, 10.405], [8.658, 1.308, 16.012], [0.847, 5.646, 15.024], [9.416, 8.108, 16.348], [6.935, 1.303, 14.903], [5.378, 4.472, 14.372], [4.092, 4.259, 16.196], [5.554, 6.06, 16.591], [2.215, 6.176, 13.349], [0.254, 4.835, 18.082], [9.252, 8.349, 14.612], [2.14, 3.546, 14.96], [2.461, 1.157, 16.048], [7.35, 5.231, 15.538], [4.797, 7.314, 19.976], [5.248, 8.438, 15.792], [1.523, 1.208, 13.657], [4.692, 3.446, 13.104], [6.113, 2.756, 16.431], [0.389, 2.217, 17.87], [7.926, 7.961, 12.213], [6.87, 7.184, 14.435]]}, "run_times": ["melt and quench of 2 cells with the learned potential PET-MAD, 64 runs (167 atoms): 2,063 to 5,557 s each on 4 vCPUs (AMD EPYC, Intel Xeon).", "r²SCAN relaxation, 128 runs (167 atoms): 404 to 10,695 s each on 16 vCPUs (AMD EPYC, Intel Xeon).", "HSE06 single point, 3 runs (167 atoms): 471 to 1,102 s each on 16 vCPUs (AMD EPYC, Intel Xeon)."]}